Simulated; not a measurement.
{"formula": "AsSeI", "space_group": "P2_1/c", "property": "Seebeck coefficient against doping and temperature", "of": {"carriers": "holes"}, "method": {"name": "Boltzmann equation at a constant relaxation time, on HSE06's bands with spin–orbit coupling, as our own script fitted them to its levels and r²SCAN's", "program": "The DFT code and BoltzTraP2 26.3.1", "known_error": "In our only tests with gaps over 1 eV in r²SCAN, on three oxides and TiCoSb, whose gaps reach 2.2 eV, it fell short of all 14 measured coefficients, typically by a third. Our checks add no k-points between the lines that a note describes, so a value can occasionally be off by several times what they show, above all where many bands cross near an edge, as in a supercell."}, "notes": ["Each mass is that of one parabolic band with as many holes and the same conductivity or Seebeck coefficient.", "The values without an axis are for grains of all orientations side by side. In so low a symmetry the axes are the conductivity's principal ones, which are found anew at each doping and temperature.", "While one sign of carrier conducts, the coefficient depends on how the relaxation time changes with energy, and not on its length. The second set of values has scattering in proportion to the density of states, which in doped crystals missed measurements by more, nearly always falling short, and sometimes had the wrong sign.", "The highest power factor is sought among the dopings of 10¹⁷ to 10²¹ per cm³ that give the coefficient the carriers' own sign, and leave the Fermi level within 0.5 eV of the gap.", "Doping only moves the Fermi level in the static crystal's bands, which is crude at 10²¹ per cm³. Phonon drag and polarons are left out, and whether the crystal can be so doped or so heated isn't calculated.", "The remaining notes are on the crystal's structure and ground state.", "The gap in r²SCAN+rVV10 is typically 20 to 30% too narrow, by our tests."], "values": {"net_doping_per_cm3": [1e+18, 1e+19, 1e+20, 1e+21], "seebeck_coefficient_microvolt_per_K": {"300 K": [676, 478, 279, 78], "600 K": [724, 526, 327, 126], "900 K": [758, 559, 361, 164]}, "seebeck_coefficient_with_scattering_by_density_of_states_microvolt_per_K": {"300 K": [672, 474, 277, 88], "600 K": [721, 523, 324, 115], "900 K": [740, 542, 343, 136]}, "seebeck_coefficient_by_axis_microvolt_per_K": {"best conducting": {"300 K": [677, 479, 279, 70], "600 K": [717, 519, 319, 114], "900 K": [745, 547, 348, 149]}, "second": {"300 K": [673, 475, 279, 95], "600 K": [739, 541, 342, 145], "900 K": [778, 579, 381, 185]}, "third": {"300 K": [678, 479, 278, 70], "600 K": [720, 521, 322, 122], "900 K": [756, 557, 359, 164]}}, "conductivity_over_relaxation_time_1e18_per_ohm_m_s": {"300 K": [0.012, 0.12, 1.2, 12], "600 K": [0.012, 0.12, 1.2, 11], "900 K": [0.011, 0.11, 1.1, 11]}, "conductivity_over_relaxation_time_by_axis_1e18_per_ohm_m_s": {"best conducting": {"300 K": [0.019, 0.19, 2.0, 20], "600 K": [0.019, 0.19, 1.9, 18], "900 K": [0.017, 0.17, 1.7, 16]}, "second": {"300 K": [0.01, 0.1, 1.0, 11], "600 K": [0.011, 0.11, 1.1, 12], "900 K": [0.011, 0.11, 1.1, 12]}, "third": {"300 K": [0.0054, 0.054, 0.56, 5.5], "600 K": [0.0054, 0.054, 0.54, 5.0], "900 K": [0.005, 0.05, 0.5, 4.7]}}, "undoped_seebeck_coefficient_microvolt_per_K": {"900 K": -468}, "undoped_seebeck_coefficient_with_scattering_by_density_of_states_microvolt_per_K": {"900 K": -867}, "undoped_seebeck_coefficient_by_axis_microvolt_per_K": {"best conducting": {"900 K": -752}, "second": {"900 K": null}, "third": {"900 K": -410}}, "undoped_conductivity_over_relaxation_time_1e18_per_ohm_m_s": {"900 K": 4.4e-05}, "undoped_conductivity_over_relaxation_time_by_axis_1e18_per_ohm_m_s": {"best conducting": {"900 K": 6.9e-05}, "second": {"900 K": 4.4e-05}, "third": {"900 K": 1.8e-05}}, "undoped_carriers_of_each_sign_per_cm3": {"900 K": 1200000000000000.0}, "fermi_level_below_the_valence_band_top_eV": {"300 K": [-0.14, -0.08, -0.02, 0.08], "600 K": [-0.33, -0.21, -0.09, 0.07], "900 K": [-0.53, -0.35, -0.17, 0.05]}, "conductivity_mass_in_electron_masses": {"300 K": [2.4, 2.4, 2.4, 2.3], "600 K": [2.4, 2.4, 2.4, 2.5], "900 K": [2.5, 2.5, 2.5, 2.7]}, "seebeck_mass_in_electron_masses": {"300 K": [4.1, 4.1, 4.0, 2.7], "600 K": [3.0, 3.0, 2.9, 2.4], "900 K": [2.6, 2.6, 2.6, 2.3]}, "highest_power_factor_over_relaxation_time_1e10_W_per_m_K2_s": {"300 K": 12, "600 K": 20, "900 K": 29}, "doping_at_that_power_factor_per_cm3": {"300 K": 4e+20, "600 K": 5e+20, "900 K": 9e+20}, "seebeck_coefficient_at_that_power_factor_microvolt_per_K": {"300 K": 169, "600 K": 179, "900 K": 174}, "gap_of_these_bands_eV": 1.99}, "structure": {"cell": {"a": 8.898, "b": 4.096, "c": 12.991, "beta": 130.44}, "sites": [["As", "4e", 0.2206, 0.1267, 0.3615], ["Se", "4e", 0.0882, 0.5453, 0.1852], ["I", "4e", 0.3588, -0.003, 0.0809]], "relaxed_in": "r²SCAN+rVV10", "starting_structure": "a measured one from the Crystallography Open Database"}, "ground_state": {"method": "r²SCAN+rVV10", "program": "dft", "energy_above_hull_meV_per_atom": 0, "magnetic_order": "none"}, "notes_on_the_results": {"notes": ["The bands are r²SCAN's, corrected by a fit to HSE06's own levels at 38 k-points. Near the edges the fit misses a point that is left out of it by about 2 meV, on average.", "The bands have a gap of 1.99 eV, against a gap of 1.55 eV in r²SCAN with spin–orbit coupling.", "Within 0.3 eV of their top, the valence bands have maxima at Γ (one valley) and at a point near k = (0, 0.2, 0) (2 valleys, 0.25 eV lower). Here k is in the reciprocal axes of the conventional cell. Valleys with a barrier of under 15 meV between them count as one. Where two bands cross, the interpolation can make the crossing look like a valley.", "The sums count the calculated bands' states within 1.2 eV of the band edges, with BoltzTraP2's limit on the Fermi function's argument (fd._FD_XMAX) set to 60. For the second set, our script finds the mean squared velocity at each energy in bins of 0.005 meV, on up to eight randomly shifted k-meshes.", "BoltzTraP2 interpolated the bands from 798 k-points that symmetry leaves distinct, and misses further points near the edges by about 1 meV. The crystal's lattice planes lie up to 9.9 Å apart, so each k-point near a band edge was put on a line of 12 across the zone, at right angles to those planes. As a check, the sums were repeated with lines of half as many, and with a Fourier series that is smoother from one line to the next, each time with other random shifts. That changes the given tables of Seebeck coefficients and conductivities by 2% or less, with a coefficient's size taken as at least 86 μV/K and at most 500. Any that it changes by over 5%, or doesn't give, is null, as is an axis's coefficient wherever its conductivity is. So is any mass or power factor that rests on one, or itself changes by over 10%, or whose best doping isn't settled.", "The undoped values hang on the gap, and the coefficient above all on the assumption that electrons and holes have the same relaxation time. At 900 K they hold only for a perfect crystal, since a real one's defects can outnumber so few carriers. At 300 and 600 K so few carriers cross the gap that they aren't given."]}, "run_times": {"this_property": ["r²SCAN single point, 2 runs (12 atoms): 14 s (30 k-points) and 23 s (108 k-points) on 4 vCPUs (AMD EPYC).", "r²SCAN single point with band energies (12 atoms, 30 k-points, bands at 85 k-points): 13 s on 16 vCPUs (AMD EPYC).", "r²SCAN single point with band energies (12 atoms, 30 k-points, bands at 22 k-points): 17 s on 4 vCPUs (AMD EPYC).", "r²SCAN+SOC single point with band energies, 8 runs (12 atoms, 30 k-points): from 15 s (bands at 8 k-points) to 1.8 min (bands at 51 k-points) on 16 vCPUs (Intel Xeon), summing to 7.4 min.", "Gaussian-process model of a hybrid's correction to the bands, 3 runs: 2 to 3 s each on 4 vCPUs (Intel Xeon), summing to 7 s.", "HSE06+SOC single point with band energies, 4 runs (12 atoms, 12 k-points, light settings): from 80 s (bands at 6 k-points) to 3.1 min (bands at 9 k-points) on 32 vCPUs (Intel Xeon), summing to 8.8 min.", "r²SCAN+SOC single point with band energies, 7 runs (12 atoms, 30 k-points): from 85 s to 5.1 min (both of those: bands at 70 k-points) on 16 vCPUs (Intel Xeon), summing to 21 min.", "BoltzTraP2, band interpolation and Boltzmann transport, 3 runs (12 atoms, 15 bands): from 14 s (798 irreducible k-points) to 19 s (627 irreducible k-points) on 4 vCPUs, summing to 48 s.", "BoltzTraP2, band interpolation and search for valleys (12 atoms, 15 bands, 316 irreducible k-points): 4 s on 4 vCPUs (AMD EPYC).", "Together these used 12 vCPU-hours."]}}